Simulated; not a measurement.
{"formula": "Ag2Hg2I3", "space_group": "C2/m", "property": "Bader charges", "method": {"name": "r²SCAN+rVV10, with Bader's analysis of the density", "program": "our DFT code", "known_error": "In our tests on over 100 crystals, our DFT code's and VASP's mean charges of an element differed by 0.01 e in the median, and by about 0.3 e at most, in perchlorates, where our DFT code's match a calculation with all the electrons."}, "notes": ["A Bader charge is not an oxidation state: in a salt it's usually smaller, and in an alloy it also counts how the atoms share the space.", "Our own script averages the atoms' charges, and gives any maximum of the density on a bond between two like atoms of a non-metal or metalloid to those atoms.", "Electrons between the atoms, as in an electride, count as an atom's unless the density has a maximum there.", "The values leave out spin–orbit coupling."], "values": {"mean_charges_e": {"Ag": 0.3, "Hg": 0.2, "I": -0.33}, "mean_basin_volumes_Å3": {"Ag": 21.7, "Hg": 34.6, "I": 43.9}}, "structure": {"cell": {"a": 13.629, "b": 4.556, "c": 10.116, "beta": 128.34}, "sites": [["Ag", "4i", 0.1713, 0, 0.9266], ["Hg", "4i", 0.21, 0, 0.3962], ["I", "2a", 0, 0, 0], ["I", "4i", 0.3929, 0, 0.2752]], "relaxed_in": "r²SCAN+rVV10", "starting_structure": "a calculated one from the Alexandria database"}, "ground_state": {"method": "r²SCAN+rVV10", "program": "our DFT code", "energy_above_hull_meV_per_atom": 106, "magnetic_order": "none"}, "run_times": {"this_property": ["Our DFT code, r²SCAN+rVV10 single point with Bader charges (7 atoms, 375 k-points): 25 s on 16 vCPUs (Intel Xeon)."]}}